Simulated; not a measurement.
{"formula": "BaCoGe2", "space_group": "Cmcm", "property": "electric field gradients and quadrupole couplings", "method": {"name": "r²SCAN", "program": "dft", "known_error": "In our tests on 74 crystals, none a known magnet or with a U, 83 quadrupole couplings lay typically 10% from the measured ones, but small ones can be far off, and in four salts with nearly degenerate d orbitals Fe's Mössbauer splittings were mostly 1.6 to 3 times too large."}, "notes": ["The gradients are for atoms at rest. Vzz is the tensor's principal value of largest size. A coupling is the size of eQVzz/h, for the isotope's tabulated quadrupole moment Q (Stone, IAEA, INDC(NDS)-0833, 2021). A site's number counts its element's sites in the structure's order.", "The gradients are those of the magnetic state, whose order, uneven filling of the orbitals or slight distortion can give a site a gradient or an asymmetry that the structure's symmetry forbids. Where it makes a site's atoms differ, the largest is given. An NQR line leaves out the hyperfine field of that order, which would split it.", "The remaining notes are on the crystal's structure and ground state.", "r²SCAN puts the magnetic metals Cr, Fe and Co too low in energy beside many of their compounds, so one that has been made can seem unstable, most of all where that element is among its competing phases.", "r²SCAN can give a metal moments that are too large, or that the real one lacks, and can choose the wrong order."], "caution": "Some of these results are doubtful; see the notes after them.", "values": {"sites": {"Ba": {"Vzz_1e21_V_per_m2": 1.69, "asymmetry": 0.36, "isotope": "137Ba", "quadrupole_coupling_size_MHz": 9.67, "highest_NQR_line_MHz": 4.94}, "Co": {"Vzz_1e21_V_per_m2": 1.48, "asymmetry": 0.55, "Vzz_axis": "at 61° to its shortest bond (to Ge)", "isotope": "59Co", "quadrupole_coupling_size_MHz": 15.0, "highest_NQR_line_MHz": 3.11}, "Ge1": {"Vzz_1e21_V_per_m2": 7.38, "asymmetry": 0.22, "isotope": "73Ge", "quadrupole_coupling_size_MHz": 35.0, "highest_NQR_line_MHz": 5.81}, "Ge2": {"Vzz_1e21_V_per_m2": -13.7, "asymmetry": 0.91, "isotope": "73Ge", "quadrupole_coupling_size_MHz": 65.0, "highest_NQR_line_MHz": 10.1}}}, "structure": {"cell": {"a": 4.747, "b": 18.044, "c": 4.193}, "sites": [["Ba", "4c", 0, 0.1068, 0.25], ["Co", "4c", 0, 0.3195, 0.25], ["Ge", "4c", 0, 0.4587, 0.25], ["Ge", "4c", 0, 0.7507, 0.25]], "relaxed_in": "r²SCAN", "starting_structure": "a guess, made by putting other elements into a known structure and scaling its cell"}, "ground_state": {"method": "r²SCAN", "program": "dft", "energy_above_hull_meV_per_atom": 160, "magnetic_order": "antiferromagnetic"}, "notes_on_the_results": {"notes": ["By Löwdin's projections, Co's d orbitals hold 7.76 electrons, and dxy + dx²−y² − (dxz + dyz)/2 − dz² is +0.10, with z along the axis of Vzz. These counts move charge from anions to cations, so they compare only between sites with like neighbours, and to about 0.03 electron. A positive imbalance makes Vzz more positive, but uneven p orbitals, which aren't counted, often outweigh it.", "At Ba, Ge1 and Ge2, a coarser mesh of k-points may change the gradient by up to a quarter, or by 0.04 × 10²¹ V/m² where it is small.", "Where the asymmetry is near 1, Vzz's sign and axis say little.", "The remaining notes are on the crystal's structure and ground state.", "In its magnetic order, a distortion strains the crystal by up to 0.7% and shifts atoms by up to 0.05 Å, which is averaged out in the structure that is given."]}, "run_times": {"this_property": ["r²SCAN single point with electric field gradients, 2 runs (16 atoms, spin-polarised): 63 s (252 k-points) and 2.0 min (528 k-points) on 16 vCPUs (AMD EPYC).", "r²SCAN single point (16 atoms, 288 k-points, spin-polarised): 91 s on 16 vCPUs (AMD EPYC).", "Together these used 74 vCPU-minutes."]}}